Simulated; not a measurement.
{"material": "amorphous Si₀.₅Ta₀.₅O₁.₉₃N₀.₂₁ on GaN", "family": "amorphous insulators on GaN and silicon carbide", "design": {"channel": "GaN", "host": "Si", "guest": "Ta", "share": 0.5, "nitrogen": 0.1}, "what": "one periodic stack of amorphous Si₀.₅Ta₀.₅O₁.₉₃N₀.₂₁ and GaN(0001), with two interfaces", "formula": "Ga120Ta18H18N128O78Si18", "method": "Quenched from the melt with the learned potential PET-MAD, and partly relaxed in r²SCAN with the channel's inner planes held. The barriers use this stack's line-up, HSE06 edges for the channel, and dielectric-dependent PBE0 edges for the vibrating glass. The channel is two mirrored halves, whose backs are capped with hydrogen and face each other across a gap.", "check_against_measurements": {"summary": "Barriers for holes were compared with 18 photoemission values from three groups, mostly of simple oxides on GaN. A change of insulator within one group's values was 0.63 eV off, against 1.03 eV for predicting no change, but among the metal oxides alone it was hardly better than predicting no change. Barriers for electrons failed the same check (1.6 eV off, no better than no change), and oxynitrides, the interface's own dipole and the other properties are unchecked.", "properties": {"barrier for holes": {"bar": "missed, with an error in a change of 0.63 eV, where 0.5 was allowed and predicting no change gives 1.03", "least_change_taken_as_resolved": "0.65 eV"}}, "failed": {"barrier for electrons": "an error in a change of 1.63 eV, against a bar of 0.50 and 1.60 for predicting no change"}}, "known_limit": "Against 12 measured cases on GaN and SiC, ten of this method's conduction edges were within about 0.8 eV, as often high as low. MgO's was about 3 eV too low, and that of an oxide of Al and Ti 1.5 eV too high. So a change in the barrier for electrons between insulators was no better than predicting none.", "caveats": ["By our own rule, a cell is partly crystallised if its cations' strongest Bragg peak is over half a perfect crystal's. Glassy ones have 0.15 to 0.4 of it, and some lie between.", "The hybrid's gaps of these glasses can miss those of real films by about 2 eV either way. Silica's is 9.9 eV against a measured 8.9 (Afanas'ev and Stesmans, 2000), and MgO's barriers on GaN are 2.3 eV for holes and 0.1 for electrons, against a measured 1.2 and 2.8 (Supardan and colleagues, 2019)."], "against_photoemission": "This very pair wasn't compared. In the check's SiO₂ on GaN, the barrier for holes is within 0.1 eV of the median of 2 series of measurements (whose values span 1.2 eV). In the check's Ta₂O₅ on GaN, the insulator's conduction edge over the channel's valence edge is 0.78 eV above one group's measured value, and the barrier for holes is 0.44 eV above one group's measured value. Nitrogen moves the valence edge, and this design may miss by another amount.", "quench_ps": 13.8, "partly_crystallised": false, "strongest_bragg_peak_of_the_cations": 0.262, "barriers_ev": {"electrons": 2.363, "holes": 0.633}, "r2scan_gap_at_one_k_point_ev": 1.32, "largest_force_left_ev_angstrom": 0.101, "structure_from_learned_potential": {"lattice_angstrom": [[9.567, 5.524, 0.0], [-9.567, 5.524, 0.0], [0.0, 0.0, 47.447]], "sites_fractional": [["Ga", 0.0022, 0.503, 0.5883], ["Ga", 0.1666, 0.839, 0.5883], ["Ga", 0.9976, 0.9984, 0.5907], ["Ga", 0.1687, 0.3341, 0.5911], ["Ga", 0.3326, 0.6685, 0.5909], ["Ga", 0.3356, 0.1675, 0.5934], ["Ga", 0.5019, 0.4978, 0.5902], ["Ga", 0.6617, 0.8244, 0.5935], ["Ga", 0.4966, 0.9975, 0.5927], ["Ga", 0.6697, 0.3339, 0.5896], ["Ga", 0.836, 0.6684, 0.5897], ["Ga", 0.8416, 0.1754, 0.5946], ["N", 0.169, 0.6719, 0.5765], ["N", 0.3359, 0.0044, 0.5773], ["N", 0.1682, 0.1653, 0.5787], ["N", 0.3366, 0.5016, 0.5783], ["N", 0.5014, 0.834, 0.5787], ["N", 0.4986, 0.3315, 0.5773], ["N", 0.6672, 0.6641, 0.5775], ["N", 0.8277, 0.9994, 0.5801], ["N", 0.6687, 0.1633, 0.5797], ["N", 0.8339, 0.5006, 0.5764], ["N", 0.9989, 0.8359, 0.5759], ["N", 0.0034, 0.3362, 0.5771], ["Ga", 0.1674, 0.6676, 0.5359], ["Ga", 0.3344, 0.0016, 0.5365], ["Ga", 0.1675, 0.1662, 0.5372], ["Ga", 0.3337, 0.5001, 0.5368], ["Ga", 0.5007, 0.8338, 0.5373], ["Ga", 0.4991, 0.3326, 0.5365], ["Ga", 0.6667, 0.6667, 0.5365], ["Ga", 0.8317, 1.0, 0.5379], ["Ga", 0.6673, 0.1653, 0.5376], ["Ga", 0.8332, 0.5002, 0.5358], ["Ga", 0.9997, 0.8339, 0.5356], ["Ga", 0.9999, 0.3328, 0.5364], ["N", 0.0, 0.5, 0.5231], ["N", 0.1667, 0.8333, 0.5231], ["N", 0.0, 0.0, 0.5231], ["N", 0.1667, 0.3333, 0.5231], ["N", 0.3333, 0.6667, 0.5231], ["N", 0.3333, 0.1667, 0.5231], ["N", 0.5, 0.5, 0.5231], ["N", 0.6667, 0.8333, 0.5231], ["N", 0.5, 0.0, 0.5231], ["N", 0.6667, 0.3333, 0.5231], ["N", 0.8333, 0.6667, 0.5231], ["N", 0.8333, 0.1667, 0.5231], ["Ga", 0.0, 0.5, 0.4819], ["Ga", 0.1667, 0.8333, 0.4819], ["Ga", 0.0, 0.0, 0.4819], ["Ga", 0.1667, 0.3333, 0.4819], ["Ga", 0.3333, 0.6667, 0.4819], ["Ga", 0.3333, 0.1667, 0.4819], ["Ga", 0.5, 0.5, 0.4819], ["Ga", 0.6667, 0.8333, 0.4819], ["Ga", 0.5, 0.0, 0.4819], ["Ga", 0.6667, 0.3333, 0.4819], ["Ga", 0.8333, 0.6667, 0.4819], ["Ga", 0.8333, 0.1667, 0.4819], ["N", 0.1667, 0.6667, 0.4684], ["N", 0.3333, 1.0, 0.4684], ["N", 0.1667, 0.1667, 0.4684], ["N", 0.3333, 0.5, 0.4684], ["N", 0.5, 0.8333, 0.4684], ["N", 0.5, 0.3333, 0.4684], ["N", 0.6667, 0.6667, 0.4684], ["N", 0.8333, 1.0, 0.4684], ["N", 0.6667, 0.1667, 0.4684], ["N", 0.8333, 0.5, 0.4684], ["N", 0.0, 0.8333, 0.4684], ["N", 1.0, 0.3333, 0.4684], ["Ga", 0.1667, 0.6667, 0.4271], ["Ga", 0.3333, 1.0, 0.4271], ["Ga", 0.1667, 0.1667, 0.4271], ["Ga", 0.3333, 0.5, 0.4271], ["Ga", 0.5, 0.8333, 0.4271], ["Ga", 0.5, 0.3333, 0.4271], ["Ga", 0.6667, 0.6667, 0.4271], ["Ga", 0.8333, 1.0, 0.4271], ["Ga", 0.6667, 0.1667, 0.4271], ["Ga", 0.8333, 0.5, 0.4271], ["Ga", 0.0, 0.8333, 0.4271], ["Ga", 1.0, 0.3333, 0.4271], ["N", 0.0, 0.5, 0.4136], ["N", 0.1667, 0.8333, 0.4136], ["N", 0.0, 0.0, 0.4136], ["N", 0.1667, 0.3333, 0.4136], ["N", 0.3333, 0.6667, 0.4136], ["N", 0.3333, 0.1667, 0.4136], ["N", 0.5, 0.5, 0.4136], ["N", 0.6667, 0.8333, 0.4136], ["N", 0.5, 0.0, 0.4136], ["N", 0.6667, 0.3333, 0.4136], ["N", 0.8333, 0.6667, 0.4136], ["N", 0.8333, 0.1667, 0.4136], ["Ga", 0.0, 0.5, 0.3724], ["Ga", 0.1667, 0.8333, 0.3724], ["Ga", 0.0, 0.0, 0.3724], ["Ga", 0.1667, 0.3333, 0.3724], ["Ga", 0.3333, 0.6667, 0.3724], ["Ga", 0.3333, 0.1667, 0.3724], ["Ga", 0.5, 0.5, 0.3724], ["Ga", 0.6667, 0.8333, 0.3724], ["Ga", 0.5, 0.0, 0.3724], ["Ga", 0.6667, 0.3333, 0.3724], ["Ga", 0.8333, 0.6667, 0.3724], ["Ga", 0.8333, 0.1667, 0.3724], ["N", 0.1667, 0.6667, 0.3589], ["N", 0.3333, 1.0, 0.3589], ["N", 0.1667, 0.1667, 0.3589], ["N", 0.3333, 0.5, 0.3589], ["N", 0.5, 0.8333, 0.3589], ["N", 0.5, 0.3333, 0.3589], ["N", 0.6667, 0.6667, 0.3589], ["N", 0.8333, 1.0, 0.3589], ["N", 0.6667, 0.1667, 0.3589], ["N", 0.8333, 0.5, 0.3589], ["N", 0.0, 0.8333, 0.3589], ["N", 1.0, 0.3333, 0.3589], ["H", 0.3333, 1.0, 0.3374], ["H", 0.1667, 0.1667, 0.3374], ["H", 0.3333, 0.5, 0.3374], ["H", 0.5, 0.8333, 0.3374], ["H", 0.6667, 0.6667, 0.3374], ["H", 0.6667, 0.1667, 0.3374], ["H", 0.8333, 0.5, 0.3374], ["H", 0.0, 0.8333, 0.3374], ["H", 1.0, 0.3333, 0.3374], ["Ga", 0.9889, 0.4953, 0.0017], ["Ga", 0.171, 0.8264, 0.002], ["Ga", 0.0022, 0.0036, 0.9991], ["Ga", 0.1597, 0.3385, 0.9991], ["Ga", 0.3279, 0.6699, 0.0012], ["Ga", 0.329, 0.1774, 0.9997], ["Ga", 0.4997, 0.5049, 0.9994], ["Ga", 0.6689, 0.8298, 0.0033], ["Ga", 0.5027, 0.9999, 0.9974], ["Ga", 0.6665, 0.3272, 0.9979], ["Ga", 0.8292, 0.6622, 0.0029], ["Ga", 0.829, 0.161, 0.005], ["N", 0.157, 0.6588, 0.0158], ["N", 0.3336, 0.0043, 0.01], ["N", 0.1613, 0.1706, 0.0141], ["N", 0.3283, 0.5015, 0.0127], ["N", 0.5018, 0.8344, 0.0131], ["N", 0.5021, 0.3365, 0.0116], ["N", 0.665, 0.6646, 0.0156], ["N", 0.8355, 0.9948, 0.0155], ["N", 0.6602, 0.1615, 0.0145], ["N", 0.8233, 0.4923, 0.0153], ["N", 0.0046, 0.8351, 0.0118], ["N", 0.994, 0.3317, 0.0145], ["Ga", 0.1652, 0.6652, 0.0561], ["Ga", 0.3345, 0.0016, 0.054], ["Ga", 0.1655, 0.1672, 0.0548], ["Ga", 0.3326, 0.4997, 0.0543], ["Ga", 0.5006, 0.8342, 0.0547], ["Ga", 0.5018, 0.3346, 0.0538], ["Ga", 0.666, 0.6658, 0.0558], ["Ga", 0.8342, 0.9989, 0.0559], ["Ga", 0.6649, 0.1665, 0.0551], ["Ga", 0.8315, 0.4979, 0.0554], ["Ga", 0.0005, 0.8342, 0.0545], ["Ga", 0.0004, 0.3338, 0.0554], ["N", 0.0, 0.5, 0.0682], ["N", 0.1667, 0.8333, 0.0682], ["N", 0.0, 0.0, 0.0682], ["N", 0.1667, 0.3333, 0.0682], ["N", 0.3333, 0.6667, 0.0682], ["N", 0.3333, 0.1667, 0.0682], ["N", 0.5, 0.5, 0.0682], ["N", 0.6667, 0.8333, 0.0682], ["N", 0.5, 0.0, 0.0682], ["N", 0.6667, 0.3333, 0.0682], ["N", 0.8333, 0.6667, 0.0682], ["N", 0.8333, 0.1667, 0.0682], ["Ga", 0.0, 0.5, 0.1095], ["Ga", 0.1667, 0.8333, 0.1095], ["Ga", 0.0, 0.0, 0.1095], ["Ga", 0.1667, 0.3333, 0.1095], ["Ga", 0.3333, 0.6667, 0.1095], ["Ga", 0.3333, 0.1667, 0.1095], ["Ga", 0.5, 0.5, 0.1095], ["Ga", 0.6667, 0.8333, 0.1095], ["Ga", 0.5, 0.0, 0.1095], ["Ga", 0.6667, 0.3333, 0.1095], ["Ga", 0.8333, 0.6667, 0.1095], ["Ga", 0.8333, 0.1667, 0.1095], ["N", 0.1667, 0.6667, 0.123], ["N", 0.3333, 1.0, 0.123], ["N", 0.1667, 0.1667, 0.123], ["N", 0.3333, 0.5, 0.123], ["N", 0.5, 0.8333, 0.123], ["N", 0.5, 0.3333, 0.123], ["N", 0.6667, 0.6667, 0.123], ["N", 0.8333, 1.0, 0.123], ["N", 0.6667, 0.1667, 0.123], ["N", 0.8333, 0.5, 0.123], ["N", 0.0, 0.8333, 0.123], ["N", 1.0, 0.3333, 0.123], ["Ga", 0.1667, 0.6667, 0.1642], ["Ga", 0.3333, 1.0, 0.1642], ["Ga", 0.1667, 0.1667, 0.1642], ["Ga", 0.3333, 0.5, 0.1642], ["Ga", 0.5, 0.8333, 0.1642], ["Ga", 0.5, 0.3333, 0.1642], ["Ga", 0.6667, 0.6667, 0.1642], ["Ga", 0.8333, 1.0, 0.1642], ["Ga", 0.6667, 0.1667, 0.1642], ["Ga", 0.8333, 0.5, 0.1642], ["Ga", 0.0, 0.8333, 0.1642], ["Ga", 1.0, 0.3333, 0.1642], ["N", 0.0, 0.5, 0.1777], ["N", 0.1667, 0.8333, 0.1777], ["N", 0.0, 0.0, 0.1777], ["N", 0.1667, 0.3333, 0.1777], ["N", 0.3333, 0.6667, 0.1777], ["N", 0.3333, 0.1667, 0.1777], ["N", 0.5, 0.5, 0.1777], ["N", 0.6667, 0.8333, 0.1777], ["N", 0.5, 0.0, 0.1777], ["N", 0.6667, 0.3333, 0.1777], ["N", 0.8333, 0.6667, 0.1777], ["N", 0.8333, 0.1667, 0.1777], ["Ga", 0.0, 0.5, 0.219], ["Ga", 0.1667, 0.8333, 0.219], ["Ga", 0.0, 0.0, 0.219], ["Ga", 0.1667, 0.3333, 0.219], ["Ga", 0.3333, 0.6667, 0.219], ["Ga", 0.3333, 0.1667, 0.219], ["Ga", 0.5, 0.5, 0.219], ["Ga", 0.6667, 0.8333, 0.219], ["Ga", 0.5, 0.0, 0.219], ["Ga", 0.6667, 0.3333, 0.219], ["Ga", 0.8333, 0.6667, 0.219], ["Ga", 0.8333, 0.1667, 0.219], ["N", 0.1667, 0.6667, 0.2324], ["N", 0.3333, 1.0, 0.2324], ["N", 0.1667, 0.1667, 0.2324], ["N", 0.3333, 0.5, 0.2324], ["N", 0.5, 0.8333, 0.2324], ["N", 0.5, 0.3333, 0.2324], ["N", 0.6667, 0.6667, 0.2324], ["N", 0.8333, 1.0, 0.2324], ["N", 0.6667, 0.1667, 0.2324], ["N", 0.8333, 0.5, 0.2324], ["N", 0.0, 0.8333, 0.2324], ["N", 1.0, 0.3333, 0.2324], ["H", 0.3333, 1.0, 0.2539], ["H", 0.1667, 0.1667, 0.2539], ["H", 0.3333, 0.5, 0.2539], ["H", 0.5, 0.8333, 0.2539], ["H", 0.6667, 0.6667, 0.2539], ["H", 0.6667, 0.1667, 0.2539], ["H", 0.8333, 0.5, 0.2539], ["H", 0.0, 0.8333, 0.2539], ["H", 1.0, 0.3333, 0.2539], ["Si", 0.0659, 0.395, 0.9297], ["Ta", 0.8577, 0.0724, 0.8351], ["O", 0.2477, 0.9546, 0.7354], ["O", 0.4181, 0.0345, 0.6858], ["Si", 0.8248, 0.9892, 0.9502], ["Ta", 0.9822, 0.0076, 0.6672], ["O", 0.5732, 0.8113, 0.8002], ["O", 0.7168, 0.8344, 0.7435], ["O", 0.9166, 0.8812, 0.8949], ["Ta", 0.1769, 0.063, 0.7223], ["O", 0.9759, 0.4807, 0.8536], ["Ta", 0.1574, 0.1893, 0.9386], ["O", 0.7083, 0.1501, 0.7098], ["O", 0.6102, 0.1193, 0.9023], ["N", 0.7636, 0.6533, 0.8658], ["O", 0.8162, 0.8842, 0.6881], ["O", 0.4655, 0.9274, 0.739], ["O", 0.1234, 0.3601, 0.9605], ["Ta", 0.4369, 0.7504, 0.8324], ["O", 0.3018, 0.8292, 0.9176], ["Si", 0.8697, 0.6394, 0.8045], ["O", 0.2337, 0.1172, 0.9136], ["O", 0.3124, 0.2993, 0.8544], ["O", 0.0711, 0.6881, 0.7271], ["O", 0.9799, 0.9655, 0.7302], ["O", 0.5734, 0.344, 0.6762], ["O", 0.7665, 0.7041, 0.798], ["O", 0.6152, 0.7515, 0.6299], ["O", 0.8064, 0.469, 0.7272], ["Si", 0.9013, 0.5877, 0.9473], ["O", 0.1492, 0.8653, 0.6272], ["O", 0.7629, 0.0096, 0.9216], ["O", 0.1, 0.446, 0.6685], ["O", 0.46, 0.1377, 0.8623], ["O", 0.3049, 0.6573, 0.6287], ["Si", 0.1898, 0.3078, 0.838], ["O", 0.5023, 0.565, 0.9638], ["N", 0.9937, 0.037, 0.9584], ["O", 0.0489, 0.7257, 0.9385], ["N", 0.8528, 0.0278, 0.7967], ["Ta", 0.6082, 0.0873, 0.8598], ["O", 0.159, 0.1581, 0.7564], ["O", 0.9289, 0.6409, 0.7728], ["Si", 0.5603, 0.6234, 0.6512], ["O", 0.9549, 0.4942, 0.9642], ["O", 0.3116, 0.6899, 0.7059], ["Ta", 0.001, 0.8373, 0.863], ["O", 0.4886, 0.3502, 0.8969], ["O", 0.7151, 0.3806, 0.8679], ["O", 0.5696, 0.4847, 0.7238], ["O", 0.8355, 0.6996, 0.7229], ["Ta", 0.2704, 0.7825, 0.7329], ["Si", 0.1235, 0.5354, 0.838], ["Si", 0.138, 0.7083, 0.9128], ["O", 0.6667, 0.2685, 0.9607], ["O", 0.4386, 0.9642, 0.6304], ["Si", 0.8159, 0.3888, 0.8419], ["O", 0.8683, 0.6933, 0.6278], ["N", 0.7734, 0.2147, 0.8373], ["O", 0.8965, 0.3027, 0.9259], ["O", 0.5129, 0.472, 0.6323], ["Ta", 0.7116, 0.1645, 0.935], ["O", 0.1667, 0.3294, 0.6293], ["O", 0.973, 0.9884, 0.6293], ["Si", 0.4608, 0.3359, 0.7369], ["O", 0.0748, 0.7377, 0.8847], ["O", 0.0379, 0.1856, 0.8485], ["Ta", 0.0045, 0.674, 0.6472], ["O", 0.3325, 0.2453, 0.7149], ["O", 0.72, 0.9876, 0.8668], ["O", 0.6713, 0.6248, 0.6736], ["O", 0.5325, 0.2386, 0.7409], ["O", 0.1941, 0.7551, 0.6674], ["O", 0.1261, 0.305, 0.9125], ["Ta", 0.6787, 0.5016, 0.8923], ["Si", 0.3999, 0.8332, 0.9433], ["O", 0.5369, 0.7186, 0.8602], ["Ta", 0.3379, 0.1815, 0.8781], ["Si", 0.5818, 0.6888, 0.9418], ["Ta", 0.3129, 0.9918, 0.6517], ["O", 0.4051, 0.3644, 0.7664], ["O", 0.7099, 0.8288, 0.9628], ["Si", 0.0368, 0.3004, 0.6491], ["O", 0.1931, 0.4453, 0.8492], ["N", 0.6464, 0.6616, 0.9125], ["Si", 0.2393, 0.3044, 0.7722], ["O", 0.1976, 0.4221, 0.763], ["O", 0.0082, 0.5385, 0.6265], ["O", 0.5135, 0.9885, 0.9567], ["O", 0.2512, 0.6872, 0.766], ["O", 0.2974, 0.2437, 0.9654], ["N", 0.1399, 0.0007, 0.6811], ["O", 0.4252, 0.5962, 0.6694], ["Ta", 0.7073, 0.5049, 0.6964], ["O", 0.8896, 0.5793, 0.6775], ["O", 0.9874, 0.7459, 0.8267], ["Ta", 0.5368, 0.096, 0.7185], ["Ta", 0.7341, 0.8462, 0.7838], ["O", 0.7922, 0.101, 0.9681], ["Si", 0.8292, 0.8449, 0.7204], ["Ta", 0.7236, 0.7923, 0.8797], ["O", 0.0872, 0.5064, 0.8043], ["Ta", 0.2643, 0.6196, 0.6662], ["O", 0.8087, 0.6328, 0.9656], ["O", 0.3493, 0.5944, 0.8047], ["O", 0.168, 0.0089, 0.8625], ["O", 0.2067, 0.2849, 0.8056], ["O", 0.798, 0.4791, 0.8164], ["O", 0.1269, 0.553, 0.9174], ["Si", 0.5256, 0.3264, 0.6428], ["O", 0.48, 0.752, 0.9343], ["O", 0.6614, 0.343, 0.6275], ["N", 0.4914, 0.9398, 0.837], ["O", 0.246, 0.6923, 0.8449], ["Si", 0.9157, 0.6215, 0.7392], ["O", 0.8695, 0.9048, 0.8451], ["O", 0.8082, 0.51, 0.9196], ["N", 0.3718, 0.1766, 0.6347], ["Si", 0.2211, 0.5487, 0.7836], ["O", 0.2961, 0.756, 0.9702], ["O", 0.8905, 0.2308, 0.632], ["O", 0.019, 0.1885, 0.6742]]}, "structure_after_r2scan": {"lattice_angstrom": [[9.567, 5.524, 0.0], [-9.567, 5.524, 0.0], [0.0, 0.0, 47.447]], "sites_fractional": [["Ga", 0.0031, 0.5044, 0.5885], ["Ga", 0.1684, 0.8405, 0.5883], ["Ga", 0.999, 0.9991, 0.5919], ["Ga", 0.1695, 0.3348, 0.5911], ["Ga", 0.3336, 0.6691, 0.5908], ["Ga", 0.338, 0.1692, 0.5933], ["Ga", 0.5032, 0.499, 0.5903], ["Ga", 0.6628, 0.8251, 0.5934], ["Ga", 0.4975, 0.9977, 0.5924], ["Ga", 0.6708, 0.3351, 0.5893], ["Ga", 0.8374, 0.6693, 0.5897], ["Ga", 0.8425, 0.1763, 0.5946], ["N", 0.1702, 0.6731, 0.5765], ["N", 0.3372, 0.0058, 0.577], ["N", 0.1689, 0.1657, 0.5789], ["N", 0.3376, 0.5021, 0.5782], ["N", 0.5025, 0.8341, 0.5785], ["N", 0.5001, 0.3332, 0.5771], ["N", 0.6684, 0.6648, 0.5774], ["N", 0.8296, 0.0001, 0.5804], ["N", 0.6698, 0.1644, 0.5796], ["N", 0.8354, 0.502, 0.5763], ["N", 0.0004, 0.8378, 0.5761], ["N", 0.0044, 0.3376, 0.5771], ["Ga", 0.1675, 0.6678, 0.536], ["Ga", 0.3345, 0.0018, 0.5365], ["Ga", 0.1674, 0.166, 0.5374], ["Ga", 0.3338, 0.5001, 0.5369], ["Ga", 0.5008, 0.8339, 0.5373], ["Ga", 0.4991, 0.3328, 0.5364], ["Ga", 0.6669, 0.6667, 0.5365], ["Ga", 0.8322, 0.0001, 0.5381], ["Ga", 0.6674, 0.1654, 0.5377], ["Ga", 0.8335, 0.5006, 0.5359], ["Ga", 0.9999, 0.8344, 0.5359], ["Ga", 0.0001, 0.3331, 0.5365], ["N", 0.0, 0.5, 0.5231], ["N", 0.1667, 0.8333, 0.5231], ["N", 0.0, 0.0, 0.5231], ["N", 0.1667, 0.3333, 0.5231], ["N", 0.3333, 0.6667, 0.5231], ["N", 0.3333, 0.1667, 0.5231], ["N", 0.5, 0.5, 0.5231], ["N", 0.6667, 0.8333, 0.5231], ["N", 0.5, 0.0, 0.5231], ["N", 0.6667, 0.3333, 0.5231], ["N", 0.8333, 0.6667, 0.5231], ["N", 0.8333, 0.1667, 0.5231], ["Ga", 0.0, 0.5, 0.4819], ["Ga", 0.1667, 0.8333, 0.4819], ["Ga", 0.0, 0.0, 0.4819], ["Ga", 0.1667, 0.3333, 0.4819], ["Ga", 0.3333, 0.6667, 0.4819], ["Ga", 0.3333, 0.1667, 0.4819], ["Ga", 0.5, 0.5, 0.4819], ["Ga", 0.6667, 0.8333, 0.4819], ["Ga", 0.5, 0.0, 0.4819], ["Ga", 0.6667, 0.3333, 0.4819], ["Ga", 0.8333, 0.6667, 0.4819], ["Ga", 0.8333, 0.1667, 0.4819], ["N", 0.1667, 0.6667, 0.4684], ["N", 0.3333, 1.0, 0.4684], ["N", 0.1667, 0.1667, 0.4684], ["N", 0.3333, 0.5, 0.4684], ["N", 0.5, 0.8333, 0.4684], ["N", 0.5, 0.3333, 0.4684], ["N", 0.6667, 0.6667, 0.4684], ["N", 0.8333, 1.0, 0.4684], ["N", 0.6667, 0.1667, 0.4684], ["N", 0.8333, 0.5, 0.4684], ["N", 0.0, 0.8333, 0.4684], ["N", 1.0, 0.3333, 0.4684], ["Ga", 0.1667, 0.6667, 0.4271], ["Ga", 0.3333, 1.0, 0.4271], ["Ga", 0.1667, 0.1667, 0.4271], ["Ga", 0.3333, 0.5, 0.4271], ["Ga", 0.5, 0.8333, 0.4271], ["Ga", 0.5, 0.3333, 0.4271], ["Ga", 0.6667, 0.6667, 0.4271], ["Ga", 0.8333, 1.0, 0.4271], ["Ga", 0.6667, 0.1667, 0.4271], ["Ga", 0.8333, 0.5, 0.4271], ["Ga", 0.0, 0.8333, 0.4271], ["Ga", 1.0, 0.3333, 0.4271], ["N", 0.0, 0.5, 0.4136], ["N", 0.1667, 0.8333, 0.4136], ["N", 0.0, 0.0, 0.4136], ["N", 0.1667, 0.3333, 0.4136], ["N", 0.3333, 0.6667, 0.4136], ["N", 0.3333, 0.1667, 0.4136], ["N", 0.5, 0.5, 0.4136], ["N", 0.6667, 0.8333, 0.4136], ["N", 0.5, 0.0, 0.4136], ["N", 0.6667, 0.3333, 0.4136], ["N", 0.8333, 0.6667, 0.4136], ["N", 0.8333, 0.1667, 0.4136], ["Ga", 0.0, 0.5, 0.3724], ["Ga", 0.1667, 0.8333, 0.3724], ["Ga", 0.0, 0.0, 0.3724], ["Ga", 0.1667, 0.3333, 0.3724], ["Ga", 0.3333, 0.6667, 0.3724], ["Ga", 0.3333, 0.1667, 0.3724], ["Ga", 0.5, 0.5, 0.3724], ["Ga", 0.6667, 0.8333, 0.3724], ["Ga", 0.5, 0.0, 0.3724], ["Ga", 0.6667, 0.3333, 0.3724], ["Ga", 0.8333, 0.6667, 0.3724], ["Ga", 0.8333, 0.1667, 0.3724], ["N", 0.1667, 0.6667, 0.3589], ["N", 0.3333, 1.0, 0.3589], ["N", 0.1667, 0.1667, 0.3589], ["N", 0.3333, 0.5, 0.3589], ["N", 0.5, 0.8333, 0.3589], ["N", 0.5, 0.3333, 0.3589], ["N", 0.6667, 0.6667, 0.3589], ["N", 0.8333, 1.0, 0.3589], ["N", 0.6667, 0.1667, 0.3589], ["N", 0.8333, 0.5, 0.3589], ["N", 0.0, 0.8333, 0.3589], ["N", 1.0, 0.3333, 0.3589], ["H", 0.3333, 1.0, 0.3374], ["H", 0.1667, 0.1667, 0.3374], ["H", 0.3333, 0.5, 0.3374], ["H", 0.5, 0.8333, 0.3374], ["H", 0.6667, 0.6667, 0.3374], ["H", 0.6667, 0.1667, 0.3374], ["H", 0.8333, 0.5, 0.3374], ["H", 0.0, 0.8333, 0.3374], ["H", 1.0, 0.3333, 0.3374], ["Ga", 0.9908, 0.4965, 0.0012], ["Ga", 0.1709, 0.8271, 0.0018], ["Ga", 0.0038, 0.0041, 0.9987], ["Ga", 0.1615, 0.3387, 0.9986], ["Ga", 0.3296, 0.6701, 0.0007], ["Ga", 0.3305, 0.1776, 0.9993], ["Ga", 0.5006, 0.5051, 0.9987], ["Ga", 0.6704, 0.83, 0.0028], ["Ga", 0.5045, 0.9998, 0.997], ["Ga", 0.6681, 0.3272, 0.9974], ["Ga", 0.8301, 0.662, 0.0021], ["Ga", 0.8305, 0.1614, 0.0048], ["N", 0.1594, 0.6604, 0.0155], ["N", 0.335, 0.0042, 0.0099], ["N", 0.1628, 0.1712, 0.014], ["N", 0.33, 0.5017, 0.0124], ["N", 0.5034, 0.8347, 0.0131], ["N", 0.5036, 0.3372, 0.0114], ["N", 0.6662, 0.6646, 0.0152], ["N", 0.8368, 0.9949, 0.0154], ["N", 0.6615, 0.1615, 0.0144], ["N", 0.8248, 0.4927, 0.015], ["N", 0.005, 0.8352, 0.0119], ["N", 0.9959, 0.3326, 0.0142], ["Ga", 0.1653, 0.6652, 0.0558], ["Ga", 0.3347, 0.0016, 0.0538], ["Ga", 0.1655, 0.1673, 0.0546], ["Ga", 0.3327, 0.4998, 0.054], ["Ga", 0.5008, 0.8343, 0.0545], ["Ga", 0.502, 0.3349, 0.0535], ["Ga", 0.6662, 0.6658, 0.0555], ["Ga", 0.8343, 0.9988, 0.0557], ["Ga", 0.6649, 0.1664, 0.0549], ["Ga", 0.8315, 0.498, 0.0551], ["Ga", 0.0005, 0.8342, 0.0543], ["Ga", 0.0007, 0.3341, 0.0551], ["N", 0.0, 0.5, 0.0682], ["N", 0.1667, 0.8333, 0.0682], ["N", 0.0, 0.0, 0.0682], ["N", 0.1667, 0.3333, 0.0682], ["N", 0.3333, 0.6667, 0.0682], ["N", 0.3333, 0.1667, 0.0682], ["N", 0.5, 0.5, 0.0682], ["N", 0.6667, 0.8333, 0.0682], ["N", 0.5, 0.0, 0.0682], ["N", 0.6667, 0.3333, 0.0682], ["N", 0.8333, 0.6667, 0.0682], ["N", 0.8333, 0.1667, 0.0682], ["Ga", 0.0, 0.5, 0.1095], ["Ga", 0.1667, 0.8333, 0.1095], ["Ga", 0.0, 0.0, 0.1095], ["Ga", 0.1667, 0.3333, 0.1095], ["Ga", 0.3333, 0.6667, 0.1095], ["Ga", 0.3333, 0.1667, 0.1095], ["Ga", 0.5, 0.5, 0.1095], ["Ga", 0.6667, 0.8333, 0.1095], ["Ga", 0.5, 0.0, 0.1095], ["Ga", 0.6667, 0.3333, 0.1095], ["Ga", 0.8333, 0.6667, 0.1095], ["Ga", 0.8333, 0.1667, 0.1095], ["N", 0.1667, 0.6667, 0.123], ["N", 0.3333, 1.0, 0.123], ["N", 0.1667, 0.1667, 0.123], ["N", 0.3333, 0.5, 0.123], ["N", 0.5, 0.8333, 0.123], ["N", 0.5, 0.3333, 0.123], ["N", 0.6667, 0.6667, 0.123], ["N", 0.8333, 1.0, 0.123], ["N", 0.6667, 0.1667, 0.123], ["N", 0.8333, 0.5, 0.123], ["N", 0.0, 0.8333, 0.123], ["N", 1.0, 0.3333, 0.123], ["Ga", 0.1667, 0.6667, 0.1642], ["Ga", 0.3333, 1.0, 0.1642], ["Ga", 0.1667, 0.1667, 0.1642], ["Ga", 0.3333, 0.5, 0.1642], ["Ga", 0.5, 0.8333, 0.1642], ["Ga", 0.5, 0.3333, 0.1642], ["Ga", 0.6667, 0.6667, 0.1642], ["Ga", 0.8333, 1.0, 0.1642], ["Ga", 0.6667, 0.1667, 0.1642], ["Ga", 0.8333, 0.5, 0.1642], ["Ga", 0.0, 0.8333, 0.1642], ["Ga", 1.0, 0.3333, 0.1642], ["N", 0.0, 0.5, 0.1777], ["N", 0.1667, 0.8333, 0.1777], ["N", 0.0, 0.0, 0.1777], ["N", 0.1667, 0.3333, 0.1777], ["N", 0.3333, 0.6667, 0.1777], ["N", 0.3333, 0.1667, 0.1777], ["N", 0.5, 0.5, 0.1777], ["N", 0.6667, 0.8333, 0.1777], ["N", 0.5, 0.0, 0.1777], ["N", 0.6667, 0.3333, 0.1777], ["N", 0.8333, 0.6667, 0.1777], ["N", 0.8333, 0.1667, 0.1777], ["Ga", 0.0, 0.5, 0.219], ["Ga", 0.1667, 0.8333, 0.219], ["Ga", 0.0, 0.0, 0.219], ["Ga", 0.1667, 0.3333, 0.219], ["Ga", 0.3333, 0.6667, 0.219], ["Ga", 0.3333, 0.1667, 0.219], ["Ga", 0.5, 0.5, 0.219], ["Ga", 0.6667, 0.8333, 0.219], ["Ga", 0.5, 0.0, 0.219], ["Ga", 0.6667, 0.3333, 0.219], ["Ga", 0.8333, 0.6667, 0.219], ["Ga", 0.8333, 0.1667, 0.219], ["N", 0.1667, 0.6667, 0.2324], ["N", 0.3333, 1.0, 0.2324], ["N", 0.1667, 0.1667, 0.2324], ["N", 0.3333, 0.5, 0.2324], ["N", 0.5, 0.8333, 0.2324], ["N", 0.5, 0.3333, 0.2324], ["N", 0.6667, 0.6667, 0.2324], ["N", 0.8333, 1.0, 0.2324], ["N", 0.6667, 0.1667, 0.2324], ["N", 0.8333, 0.5, 0.2324], ["N", 0.0, 0.8333, 0.2324], ["N", 1.0, 0.3333, 0.2324], ["H", 0.3333, 1.0, 0.2539], ["H", 0.1667, 0.1667, 0.2539], ["H", 0.3333, 0.5, 0.2539], ["H", 0.5, 0.8333, 0.2539], ["H", 0.6667, 0.6667, 0.2539], ["H", 0.6667, 0.1667, 0.2539], ["H", 0.8333, 0.5, 0.2539], ["H", 0.0, 0.8333, 0.2539], ["H", 1.0, 0.3333, 0.2539], ["Si", 0.0712, 0.3953, 0.929], ["Ta", 0.8637, 0.0729, 0.8357], ["O", 0.2582, 0.9591, 0.7344], ["O", 0.4286, 0.039, 0.6847], ["Si", 0.829, 0.991, 0.9501], ["Ta", 0.9855, 0.0091, 0.6687], ["O", 0.5705, 0.8163, 0.7976], ["O", 0.7327, 0.8523, 0.743], ["O", 0.9217, 0.8704, 0.8946], ["Ta", 0.1895, 0.0684, 0.7211], ["O", 0.9831, 0.4807, 0.8521], ["Ta", 0.1615, 0.1898, 0.9381], ["O", 0.7146, 0.1463, 0.7072], ["O", 0.6144, 0.1197, 0.9025], ["N", 0.7478, 0.6404, 0.8631], ["O", 0.8085, 0.8762, 0.6859], ["O", 0.474, 0.9278, 0.7378], ["O", 0.1287, 0.3604, 0.9598], ["Ta", 0.4417, 0.7528, 0.8308], ["O", 0.3097, 0.8306, 0.917], ["Si", 0.8698, 0.6406, 0.8052], ["O", 0.2376, 0.1186, 0.913], ["O", 0.323, 0.2999, 0.8526], ["O", 0.0795, 0.6963, 0.728], ["O", 0.9884, 0.9957, 0.7212], ["O", 0.5809, 0.3477, 0.6761], ["O", 0.7651, 0.7028, 0.7979], ["O", 0.6153, 0.7507, 0.6294], ["O", 0.8153, 0.4805, 0.7275], ["Si", 0.9077, 0.5922, 0.9465], ["O", 0.1532, 0.8698, 0.6268], ["O", 0.7692, 0.0134, 0.9215], ["O", 0.0998, 0.4477, 0.6679], ["O", 0.4662, 0.1394, 0.862], ["O", 0.304, 0.6533, 0.6283], ["Si", 0.1969, 0.3078, 0.8375], ["O", 0.506, 0.5658, 0.963], ["N", 0.9974, 0.0372, 0.958], ["O", 0.0574, 0.7295, 0.9381], ["N", 0.8566, 0.024, 0.7974], ["Ta", 0.6148, 0.0889, 0.8595], ["O", 0.1642, 0.1503, 0.756], ["O", 0.9344, 0.6479, 0.7737], ["Si", 0.5626, 0.6248, 0.6513], ["O", 0.9589, 0.4979, 0.9639], ["O", 0.3119, 0.688, 0.706], ["Ta", 0.013, 0.8424, 0.8634], ["O", 0.4918, 0.3523, 0.8966], ["O", 0.7221, 0.3796, 0.868], ["O", 0.5758, 0.4895, 0.7242], ["O", 0.8506, 0.7166, 0.7236], ["Ta", 0.2784, 0.7826, 0.7336], ["Si", 0.1298, 0.5329, 0.8365], ["Si", 0.1456, 0.7099, 0.9125], ["O", 0.6699, 0.2706, 0.9605], ["O", 0.4395, 0.965, 0.6295], ["Si", 0.8215, 0.3885, 0.8416], ["O", 0.8717, 0.6975, 0.6275], ["N", 0.7796, 0.2149, 0.8367], ["O", 0.9016, 0.3049, 0.9253], ["O", 0.5145, 0.4737, 0.6322], ["Ta", 0.7168, 0.1664, 0.9348], ["O", 0.1676, 0.33, 0.6291], ["O", 0.9757, 0.9934, 0.6305], ["Si", 0.4717, 0.3376, 0.737], ["O", 0.0849, 0.7379, 0.884], ["O", 0.0453, 0.1868, 0.8482], ["Ta", 0.0086, 0.6806, 0.6473], ["O", 0.3434, 0.2492, 0.7144], ["O", 0.7244, 0.9884, 0.8667], ["O", 0.6731, 0.6231, 0.6732], ["O", 0.5488, 0.2454, 0.7393], ["O", 0.1998, 0.7573, 0.6666], ["O", 0.1294, 0.3036, 0.9116], ["Ta", 0.6808, 0.5003, 0.892], ["Si", 0.4064, 0.8326, 0.9428], ["O", 0.5399, 0.722, 0.8589], ["Ta", 0.3449, 0.184, 0.8775], ["Si", 0.5885, 0.6903, 0.9411], ["Ta", 0.3175, 0.9969, 0.6517], ["O", 0.4105, 0.3549, 0.7667], ["O", 0.7127, 0.8304, 0.9625], ["Si", 0.0384, 0.3007, 0.6492], ["O", 0.2022, 0.4467, 0.8487], ["N", 0.6541, 0.6621, 0.912], ["Si", 0.2446, 0.2981, 0.7719], ["O", 0.2104, 0.4194, 0.7614], ["O", 0.0091, 0.5444, 0.6263], ["O", 0.5177, 0.9878, 0.9565], ["O", 0.2609, 0.6837, 0.7661], ["O", 0.3009, 0.2428, 0.9651], ["N", 0.1517, 0.0035, 0.6791], ["O", 0.4279, 0.5987, 0.6694], ["Ta", 0.7125, 0.5081, 0.6966], ["O", 0.8945, 0.5884, 0.6777], ["O", 0.988, 0.7462, 0.8272], ["Ta", 0.5464, 0.097, 0.7175], ["Ta", 0.7346, 0.8462, 0.7834], ["O", 0.7963, 0.1025, 0.9681], ["Si", 0.8364, 0.8569, 0.7188], ["Ta", 0.7246, 0.786, 0.8779], ["O", 0.0947, 0.4961, 0.8029], ["Ta", 0.2658, 0.6201, 0.6661], ["O", 0.8158, 0.6389, 0.9647], ["O", 0.36, 0.5887, 0.804], ["O", 0.1768, 0.0125, 0.8615], ["O", 0.2074, 0.281, 0.8049], ["O", 0.8014, 0.4786, 0.8161], ["O", 0.1335, 0.5538, 0.9169], ["Si", 0.5309, 0.3308, 0.6428], ["O", 0.4883, 0.7545, 0.933], ["O", 0.6663, 0.3501, 0.6269], ["N", 0.4986, 0.9433, 0.8362], ["O", 0.2493, 0.6932, 0.8416], ["Si", 0.924, 0.6321, 0.74], ["O", 0.8748, 0.9038, 0.846], ["O", 0.8182, 0.516, 0.9186], ["N", 0.3784, 0.1812, 0.6341], ["Si", 0.2318, 0.5429, 0.7829], ["O", 0.3012, 0.7513, 0.969], ["O", 0.893, 0.2335, 0.6317], ["O", 0.0229, 0.191, 0.6744]]}, "definitions": "The barrier for holes is the channel's valence edge less the insulator's, and that for electrons is the insulator's conduction edge less the channel's. By our own rule, the glass's valence edge passes over one filled level for every 20 anions, which in oxides usually puts it 0.2 to 0.7 eV under the highest, and with nitrogen can put it further. Its conduction edge passes over up to as many empty levels that are spread over fewer than ten atoms.", "run_times": ["r²SCAN and HSE06 on the channel's crystal (4 atoms): 11 s on 16 vCPUs (Intel Xeon).", "melt, quench and vibrations of the glass with PET-MAD, 6 runs (107 atoms): 2,102 to 2,209 s each on 4 vCPUs (AMD EPYC).", "r²SCAN relaxation of the glass in the DFT code, 6 runs (107 atoms): 176 to 230 s each on 16 vCPUs (AMD EPYC, Intel Xeon).", "levels of the glass in the DFT code, once with HSE06 and twice with dielectric-dependent PBE0, 6 runs (107 atoms): 232 to 495 s each on 16 vCPUs (AMD EPYC, Intel Xeon).", "melt and quench of the insulator on the channel with PET-MAD, 10 runs (290 atoms): 1,155 to 1,581 s each on 16 vCPUs (AMD EPYC).", "r²SCAN relaxation of the stack in the DFT code, 10 runs (380 atoms): 465 to 951 s each on 16 vCPUs (AMD EPYC, Intel Xeon)."]}